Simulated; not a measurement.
{"formula": "Rb2SnI3Br", "space_group": "Immm", "property": "relaxed structure and formation energy", "method": {"name": "r²SCAN+rVV10", "program": "our DFT code"}, "notes": ["A learned potential took the relaxation's first steps, and DFT finished it. No distortion of lower symmetry was looked for, except any that an order of spins or orbitals brings, so the crystal may be unstable against one.", "The values with spin–orbit coupling rest on a further run, with no atom moved. All the others leave it out. In our tests on six compounds, our DFT code and VASP differed by 0.01 eV per atom on average in the coupling's effect on the formation energy.", "The hull is built from a list of measured and predicted phases of these elements, in the same method. Most of those were relaxed by a learned potential and then loosely by DFT, which in a few left the potential's cell as it was.", "A label such as I1 counts that element's sites, in the structure's order.", "The formation energy is relative to bcc Rb, grey Sn, solid I₂ and solid Br₂.", "Our list of phases has no other structure of this formula, so none was compared.", "With spin–orbit coupling a gap in r²SCAN+rVV10 is usually too narrow, so it needn't be nearer the real one than the gap without."], "caution": "Some of these results are doubtful; see the notes after them.", "structure": {"cell": {"a": 5.724, "b": 6.067, "c": 18.472}, "sites": [["Rb", "4i", 0, 0, 0.3643], ["Sn", "2a", 0, 0, 0], ["I", "2d", 0.5, 0, 0.5], ["I", "4i", 0, 0, 0.1702], ["Br", "2b", 0, 0.5, 0.5]], "relaxed_in": "r²SCAN+rVV10", "before_relaxation": {"source": "a calculated one from the Alexandria database", "space_group": "Immm", "cell": {"a": 5.853, "b": 6.21, "c": 18.828}, "sites": [["Rb", "4i", 0, 0, 0.3627], ["Sn", "2a", 0, 0, 0], ["I", "2d", 0.5, 0, 0.5], ["I", "4i", 0, 0, 0.1688], ["Br", "2b", 0, 0.5, 0.5]]}}, "values": {"formation_energy_eV_per_atom": -1.247, "energy_above_hull_meV_per_atom": 54, "cohesive_energy_eV_per_atom": 2.81, "band_gap_eV": 0.95, "gap_is_direct": true, "least_direct_gap_eV": 0.95, "density_g_per_cm3": 3.88, "volume_Å3_per_atom": 45.82, "magnetic_order": "none", "formation_energy_with_spin_orbit_eV_per_atom": -1.233, "band_gap_with_spin_orbit_eV": 0.8, "least_direct_gap_with_spin_orbit_eV": 0.8, "dimensions_of_bonding": 3, "is_polar": false, "nearest_neighbours_Å": {"Sn–Br": 2.86, "Sn–I": 3.03, "Rb–I": 3.59}, "neighbours": {"Rb": "7 I (1 at 3.59, 2 at 3.80 and 4 at 4.22 Å) and 2 Br at 3.93 Å", "Sn": "2 Br at 2.86 Å and 4 I (2 at 3.03 and 2 at 3.14 Å) [SnBr₂I₄ octahedron]", "I1": "2 Sn at 3.03 Å (180° apart) and 4 Rb at 3.80 Å", "I2": "1 Sn at 3.14 Å and 5 Rb (1 at 3.59 and 4 at 4.22 Å)", "Br": "2 Sn at 2.86 Å (180° apart) and 4 Rb at 3.93 Å"}, "lowest_mixture_of_other_formulas": [{"formula": "RbSnI3", "space_group": "Pnma", "share_of_atoms": 0.714, "formation_energy_eV_per_atom": -1.028, "structure_is_from": "the Materials Project"}, {"formula": "RbBr", "space_group": "Pm-3m", "share_of_atoms": 0.286, "formation_energy_eV_per_atom": -1.985, "structure_is_from": "the Materials Project"}], "energy_above_that_mixture_meV_per_atom": 54}, "notes_on_the_results": {"notes": ["Through its 4 I and 2 Br, Sn shares corners with 4 Sn (Sn–Br/I–Sn 180°). That count leaves out Rb.", "The RbBr in the mixture lies 3 meV per atom below its usual form, which is in space group Fm-3m (COD 9009737).", "No moments survive from a start with parallel spins.", "The band gap is direct, at the zone-boundary point k = (0.5, 0.5, 0). Here k is in the reciprocal axes of the conventional cell.", "At its size, the gap in r²SCAN+rVV10 is typically 20 to 40% too narrow, by our tests, and can be under half the real one."], "on_the_method": {"known_error": "On compounds with a large volume per atom in our tests, it missed measured formation enthalpies by 0.06 eV per atom and volumes by 1.7% on average. Its competing phases and elements may have used any of our builds. Put on one zero, their energies agreed within 0.13 meV per atom in nine of ten, but about one magnetic run in fifty ended in another state."}}, "run_times": {"relaxation_and_ground_state": ["The learned potential PET-MAD, first guess at the structure, which DFT may not use (7 atoms): 14 s on 4 vCPUs (AMD EPYC).", "Our DFT code, r²SCAN+rVV10 single point, 2 runs (7 atoms): 7 s (24 k-points) and 15 s (32 k-points, spin-polarised) on 4 vCPUs (Intel Xeon).", "Our DFT code, r²SCAN+rVV10 relaxation, 2 runs (7 atoms): 24 s (32 k-points, 6 steps) and 24 s (64 k-points, 5 steps) on 4 vCPUs (Intel Xeon).", "Our DFT code, r²SCAN+rVV10 relaxation (7 atoms, 144 k-points, 4 steps): 13 s on 16 vCPUs (Intel Xeon).", "Our DFT code, r²SCAN+rVV10 single point with band energies, 2 runs (7 atoms, 32 k-points): 14 s (bands at 22 k-points) and 20 s (bands at 61 k-points) on 4 vCPUs (Intel Xeon).", "Our DFT code, r²SCAN+rVV10+SOC single point with band energies, 2 runs (7 atoms, 24 k-points): 10 s (bands at 9 k-points) and 15 s (with a search for the band edges over many further k-points) on 16 vCPUs (Intel Xeon).", "Together these used 18 vCPU-minutes."]}}